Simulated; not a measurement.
{"formula": "MgFeAl4", "space_group": "Pmma", "property": "plasma frequency and Fermi velocity", "method": {"name": "r²SCAN", "program": "The DFT code and BoltzTraP2 26.3.1", "known_error": "In our tests on 28 metals, its plasma frequencies missed the measured ones by 13% in the median and were mostly too high, most of all in the magnets Fe and FeSn, at 1.7 and 2.6 times the measured."}, "notes": ["BoltzTraP2 interpolated the bands from 475 irreducible k-points. The sums over the Fermi surface are at 300 K, without spin–orbit coupling. The plasma frequency is Drude's, unscreened. All electrons are taken to have one mean free path λ, which isn't calculated. Correlations that make electrons heavier are left out.", "These are the figures of the magnetic order that is given, and can change much with that order.", "The remaining notes are on the crystal's structure and ground state.", "r²SCAN puts the magnetic metals Cr, Fe and Co too low in energy beside many of their compounds, so one that has been made can seem unstable, most of all where that element is among its competing phases.", "r²SCAN can give a metal moments that are too large, or that the real one lacks, and can choose the wrong order."], "structure": {"cell": {"a": 8.218, "b": 3.367, "c": 6.94}, "sites": [["Mg", "2e", 0.25, 0, 0.4254], ["Fe", "2e", 0.25, 0, 0.8184], ["Al", "2a", 0, 0, 0], ["Al", "2f", 0.25, 0.5, 0.0764], ["Al", "4j", 0.0559, 0.5, 0.6892]], "relaxed_in": "r²SCAN", "starting_structure": "a calculated one from the Alexandria database"}, "values": {"plasma_frequency_eV": 3.84, "rms_fermi_velocity_1e5_m_per_s": 5.98, "resistivity_times_mean_free_path_1e-16_ohm_m2": 21.8, "lowest_plasma_frequency_eV": 3.52, "highest_plasma_frequency_eV": 4.36, "resistivity_times_mean_free_path_along_best_axis_1e-16_ohm_m2": 17.1, "resistivity_times_mean_free_path_along_worst_axis_1e-16_ohm_m2": 25.6, "spin_polarisation_of_current_percent": 45}, "ground_state": {"method": "r²SCAN", "program": "dft", "energy_above_hull_meV_per_atom": 57, "magnetic_order": "ferromagnetic"}, "notes_on_the_results": {"notes": ["The plasma frequency is 4.36 eV along b, 3.57 along a and 3.52 along c, with a root mean square of 3.84.", "The resistivity times λ is 17.1 × 10⁻¹⁶ Ω m² along b, 24.9 along a and 25.6 along c, with a harmonic mean of 21.8.", "The mean plasma frequency is 3.27 eV for the majority spin and 2.01 eV for the minority spin, which add in squares. In these sums the two spins have 0.12 and 0.13 states per eV and atom, with root-mean-square velocities of 7.29 and 4.38 × 10⁵ m/s. With one relaxation time, the current's spin polarisation is 45%, in favour of the majority spin."]}, "run_times": {"this_property": ["r²SCAN single point with band energies, 5 runs (12 atoms, 528 k-points, spin-polarised): from 15 s (bands at 84 k-points) to 64 s (bands at 475 k-points) on 16 vCPUs, summing to 2.3 min.", "BoltzTraP2, band interpolation and Boltzmann transport, 3 runs (12 atoms, 12 bands): from 14 s (475 irreducible k-points) to 17 s (84 irreducible k-points) on 4 vCPUs (AMD EPYC), summing to 46 s.", "Together these used 40 vCPU-minutes."]}}